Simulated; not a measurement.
{"formula": "Bi2Ti4O11", "space_group": "C2/c", "property": "infrared spectrum", "method": {"name": "r²SCAN, from the harmonic vibrations at Γ and the Born charges", "program": "dft", "known_error": "In our tests of r²SCAN on 200 measured infrared and Raman lines of 41 crystals, half of the frequencies were within 1.6% and nine in ten within 7%, soft ones worst, but no intensity was compared with a measurement."}, "notes": ["By symmetry, the optical modes are 25Ag + 26Bg, seen in Raman spectra alone; and 24Au + 24Bu, seen in infrared spectra alone.", "Only a few kinds of bond are examined in naming a mode's motion, so it may also stretch others.", "The lines are at their harmonic, transverse frequencies. Stability away from Γ wasn't calculated. Intensities are areas, averaged over directions and for a mole of the formula as it's written. A relative one has the largest as 100, and is null where symmetry forbids the line. Brackets give the direction of the field that is absorbed. Only the main shares of the kinetic energy are given.", "The values leave out spin–orbit coupling."], "caution": "Some of these results are doubtful; see the notes after them.", "structure": {"cell": {"a": 14.673, "b": 3.805, "c": 15, "beta": 93.01}, "sites": [["Bi", "8f", 0.1788, 0.1717, 0.3197], ["Ti", "8f", 0.0522, 0.2508, 0.6403], ["Ti", "8f", 0.1464, 0.26, 0.0171], ["O", "4e", 0, 0.7718, 0.25], ["O", "8f", 0.054, 0.2496, 0.9254], ["O", "8f", 0.0786, 0.2519, 0.1285], ["O", "8f", 0.1376, 0.2469, 0.5345], ["O", "8f", 0.1839, 0.259, 0.7228], ["O", "8f", 0.2308, 0.2335, 0.9171]], "relaxed_in": "r²SCAN", "starting_structure": "a measured one from the Crystallography Open Database"}, "values": {"infrared_active_lines": 48, "strongest_line_cm-1": 441, "its_intensity_km_per_mol": 3809, "total_intensity_km_per_mol": 33789, "highest_polar_longitudinal_frequency_cm-1": 957, "lines": [{"frequency_cm-1": 45, "symmetry": "Ag", "relative_intensity": null, "raman_active": true, "kinetic_energy": "Bi 97%"}, {"frequency_cm-1": 50, "symmetry": "Bg", "relative_intensity": null, "raman_active": true, "kinetic_energy": "Bi 89%"}, {"frequency_cm-1": 61, "symmetry": "Bu (⊥ b)", "relative_intensity": 13, "raman_active": false, "kinetic_energy": "Bi 43%, O 31%, Ti 26%"}, {"frequency_cm-1": 64, "symmetry": "Au (∥ b)", "relative_intensity": 7, "raman_active": false, "kinetic_energy": "Bi 42%, Ti 29%, O 28%"}, {"frequency_cm-1": 65, "symmetry": "Ag", "relative_intensity": null, "raman_active": true, "kinetic_energy": "Bi 91%"}, {"frequency_cm-1": 68, "symmetry": "Au (∥ b)", "relative_intensity": 0, "raman_active": false, "kinetic_energy": "Bi 67%, Ti 19%"}, {"frequency_cm-1": 75, "symmetry": "Bg", "relative_intensity": null, "raman_active": true, "kinetic_energy": "Bi 95%"}, {"frequency_cm-1": 80, "symmetry": "Bu (⊥ b)", "relative_intensity": 1, "raman_active": false, "kinetic_energy": "Bi 81%"}, {"frequency_cm-1": 81, "symmetry": "Bg", "relative_intensity": null, "raman_active": true, "kinetic_energy": "Bi 84%"}, {"frequency_cm-1": 92, "symmetry": "Bu (⊥ b)", "relative_intensity": 0, "raman_active": false, "kinetic_energy": "Ti 49%, O 30%, Bi 21%"}, {"frequency_cm-1": 99, "symmetry": "Au (∥ b)", "relative_intensity": 0, "raman_active": false, "kinetic_energy": "Bi 39%, Ti 36%, O 25%"}, {"frequency_cm-1": 105, "symmetry": "Ag", "relative_intensity": null, "raman_active": true, "kinetic_energy": "Ti 76%, O 20%"}, {"frequency_cm-1": 114, "symmetry": "Bg", "relative_intensity": null, "raman_active": true, "kinetic_energy": "O 85%"}, {"frequency_cm-1": 117, "symmetry": "Bg", "relative_intensity": null, "raman_active": true, "kinetic_energy": "Ti 85%"}, {"frequency_cm-1": 125, "symmetry": "Bg", "relative_intensity": null, "raman_active": true, "kinetic_energy": "Ti 74%, O 16%"}, {"frequency_cm-1": 127, "symmetry": "Ag", "relative_intensity": null, "raman_active": true, "kinetic_energy": "Ti 59%, Bi 27%"}, {"frequency_cm-1": 136, "symmetry": "Bu (⊥ b)", "relative_intensity": 7, "raman_active": false, "kinetic_energy": "Ti 37%, Bi 33%, O 30%"}, {"frequency_cm-1": 148, "symmetry": "Ag", "relative_intensity": null, "raman_active": true, "kinetic_energy": "O 39%, Bi 33%, Ti 28%"}, {"frequency_cm-1": 150, "symmetry": "Au (∥ b)", "relative_intensity": 12, "raman_active": false, "kinetic_energy": "Bi 75%, Ti 17%"}, {"frequency_cm-1": 159, "symmetry": "Au (∥ b)", "relative_intensity": 19, "raman_active": false, "kinetic_energy": "Ti 68%, O 25%"}, {"frequency_cm-1": 160, "symmetry": "Ag", "relative_intensity": null, "raman_active": true, "kinetic_energy": "Ti 46%, Bi 31%, O 23%"}, {"frequency_cm-1": 165, "symmetry": "Ag", "relative_intensity": null, "raman_active": true, "kinetic_energy": "O 65%, Ti 32%"}, {"frequency_cm-1": 167, "symmetry": "Bu (⊥ b)", "relative_intensity": 2, "raman_active": false, "kinetic_energy": "Ti 81%, O 18%"}, {"frequency_cm-1": 172, "symmetry": "Bg", "relative_intensity": null, "raman_active": true, "kinetic_energy": "Ti 64%, O 33%"}, {"frequency_cm-1": 180, "symmetry": "Au (∥ b)", "relative_intensity": 13, "raman_active": false, "kinetic_energy": "Ti 51%, O 45%"}, {"frequency_cm-1": 185, "symmetry": "Bg", "relative_intensity": null, "raman_active": true, "kinetic_energy": "Ti 90%"}, {"frequency_cm-1": 196, "symmetry": "Bu (⊥ b)", "relative_intensity": 7, "raman_active": false, "kinetic_energy": "O 72%, Ti 24%"}, {"frequency_cm-1": 200, "symmetry": "Au (∥ b)", "relative_intensity": 20, "raman_active": false, "kinetic_energy": "O 89%"}, {"frequency_cm-1": 208, "symmetry": "Ag", "relative_intensity": null, "raman_active": true, "kinetic_energy": "O 73%, Ti 27%"}, {"frequency_cm-1": 223, "symmetry": "Ag", "relative_intensity": null, "raman_active": true, "kinetic_energy": "O 81%, Ti 17%"}, {"frequency_cm-1": 228, "symmetry": "Bg", "relative_intensity": null, "raman_active": true, "kinetic_energy": "O 91%"}, {"frequency_cm-1": 228, "symmetry": "Bu (⊥ b)", "relative_intensity": 90, "raman_active": false, "kinetic_energy": "O 58%, Ti 42%"}, {"frequency_cm-1": 237, "symmetry": "Bg", "relative_intensity": null, "raman_active": true, "kinetic_energy": "O 78%, Ti 19%"}, {"frequency_cm-1": 238, "symmetry": "Au (∥ b)", "relative_intensity": 91, "raman_active": false, "kinetic_energy": "O 57%, Ti 41%"}, {"frequency_cm-1": 239, "symmetry": "Ag", "relative_intensity": null, "raman_active": true, "kinetic_energy": "O 94%"}, {"frequency_cm-1": 240, "symmetry": "Bu (⊥ b)", "relative_intensity": 31, "raman_active": false, "kinetic_energy": "O 71%, Ti 28%"}, {"frequency_cm-1": 241, "symmetry": "Au (∥ b)", "relative_intensity": 7, "raman_active": false, "kinetic_energy": "O 89%"}, {"frequency_cm-1": 246, "symmetry": "Bu (⊥ b)", "relative_intensity": 4, "raman_active": false, "kinetic_energy": "O 86%"}, {"frequency_cm-1": 249, "symmetry": "Bg", "relative_intensity": null, "raman_active": true, "kinetic_energy": "O 96%"}, {"frequency_cm-1": 256, "symmetry": "Au (∥ b)", "relative_intensity": 10, "raman_active": false, "kinetic_energy": "O 85%"}, {"frequency_cm-1": 256, "symmetry": "Ag", "relative_intensity": null, "raman_active": true, "kinetic_energy": "O 78%, Ti 20%"}, {"frequency_cm-1": 261, "symmetry": "Au (∥ b)", "relative_intensity": 4, "raman_active": false, "kinetic_energy": "O 64%, Ti 36%"}, {"frequency_cm-1": 268, "symmetry": "Bu (⊥ b)", "relative_intensity": 95, "raman_active": false, "kinetic_energy": "O 59%, Ti 41%"}, {"frequency_cm-1": 269, "symmetry": "Ag", "relative_intensity": null, "raman_active": true, "kinetic_energy": "O 77%, Ti 22%"}, {"frequency_cm-1": 279, "symmetry": "Bg", "relative_intensity": null, "raman_active": true, "kinetic_energy": "O 81%, Ti 19%"}, {"frequency_cm-1": 286, "symmetry": "Au (∥ b)", "relative_intensity": 17, "raman_active": false, "kinetic_energy": "O 95%"}, {"frequency_cm-1": 290, "symmetry": "Bu (⊥ b)", "relative_intensity": 14, "raman_active": false, "kinetic_energy": "O 68%, Ti 31%"}, {"frequency_cm-1": 304, "symmetry": "Ag", "relative_intensity": null, "raman_active": true, "kinetic_energy": "O 75%, Ti 23%"}, {"frequency_cm-1": 309, "symmetry": "Bu (⊥ b)", "relative_intensity": 12, "raman_active": false, "kinetic_energy": "O 67%, Ti 33%"}, {"frequency_cm-1": 315, "symmetry": "Bg", "relative_intensity": null, "raman_active": true, "kinetic_energy": "O 85%"}, {"frequency_cm-1": 327, "symmetry": "Ag", "relative_intensity": null, "raman_active": true, "kinetic_energy": "O 86%"}, {"frequency_cm-1": 331, "symmetry": "Au (∥ b)", "relative_intensity": 4, "raman_active": false, "kinetic_energy": "O 90%"}, {"frequency_cm-1": 336, "symmetry": "Bu (⊥ b)", "relative_intensity": 8, "raman_active": false, "kinetic_energy": "O 95%"}, {"frequency_cm-1": 340, "symmetry": "Bg", "relative_intensity": null, "raman_active": true, "kinetic_energy": "O 77%, Ti 23%"}, {"frequency_cm-1": 354, "symmetry": "Bu (⊥ b)", "relative_intensity": 3, "raman_active": false, "kinetic_energy": "O 75%, Ti 25%"}, {"frequency_cm-1": 358, "symmetry": "Bg", "relative_intensity": null, "raman_active": true, "kinetic_energy": "O 86%"}, {"frequency_cm-1": 363, "symmetry": "Au (∥ b)", "relative_intensity": 0, "raman_active": false, "kinetic_energy": "O 55%, Ti 44%"}, {"frequency_cm-1": 366, "symmetry": "Bg", "relative_intensity": null, "raman_active": true, "kinetic_energy": "Ti 53%, O 46%"}, {"frequency_cm-1": 372, "symmetry": "Ag", "relative_intensity": null, "raman_active": true, "kinetic_energy": "Ti 50%, O 49%", "motion": "stretches Ti–O"}, {"frequency_cm-1": 397, "symmetry": "Bu (⊥ b)", "relative_intensity": 25, "raman_active": false, "kinetic_energy": "O 81%, Ti 18%", "motion": "stretches Ti–O"}, {"frequency_cm-1": 403, "symmetry": "Bg", "relative_intensity": null, "raman_active": true, "kinetic_energy": "O 87%", "motion": "stretches Ti–O"}, {"frequency_cm-1": 407, "symmetry": "Bu (⊥ b)", "relative_intensity": 73, "raman_active": false, "kinetic_energy": "O 63%, Ti 36%", "motion": "stretches Ti–O"}, {"frequency_cm-1": 408, "symmetry": "Au (∥ b)", "relative_intensity": 4, "raman_active": false, "kinetic_energy": "Ti 76%, O 24%", "motion": "stretches Ti–O"}, {"frequency_cm-1": 409, "symmetry": "Ag", "relative_intensity": null, "raman_active": true, "kinetic_energy": "O 75%, Ti 25%", "motion": "stretches Ti–O"}, {"frequency_cm-1": 417, "symmetry": "Ag", "relative_intensity": null, "raman_active": true, "kinetic_energy": "O 51%, Ti 49%", "motion": "stretches Ti–O"}, {"frequency_cm-1": 421, "symmetry": "Au (∥ b)", "relative_intensity": 2, "raman_active": false, "kinetic_energy": "O 67%, Ti 30%"}, {"frequency_cm-1": 434, "symmetry": "Bg", "relative_intensity": null, "raman_active": true, "kinetic_energy": "O 79%, Ti 21%", "motion": "stretches Ti–O"}, {"frequency_cm-1": 441, "symmetry": "Ag", "relative_intensity": null, "raman_active": true, "kinetic_energy": "O 94%"}, {"frequency_cm-1": 441, "symmetry": "Au (∥ b)", "relative_intensity": 100, "raman_active": false, "kinetic_energy": "O 96%", "motion": "stretches Ti–O"}, {"frequency_cm-1": 441, "symmetry": "Bu (⊥ b)", "relative_intensity": 26, "raman_active": false, "kinetic_energy": "O 89%"}, {"frequency_cm-1": 451, "symmetry": "Bu (⊥ b)", "relative_intensity": 15, "raman_active": false, "kinetic_energy": "O 92%", "motion": "stretches Ti–O"}, {"frequency_cm-1": 456, "symmetry": "Bg", "relative_intensity": null, "raman_active": true, "kinetic_energy": "O 73%, Ti 26%", "motion": "stretches Ti–O"}, {"frequency_cm-1": 459, "symmetry": "Au (∥ b)", "relative_intensity": 0, "raman_active": false, "kinetic_energy": "O 92%"}, {"frequency_cm-1": 464, "symmetry": "Au (∥ b)", "relative_intensity": 4, "raman_active": false, "kinetic_energy": "O 92%", "motion": "stretches Ti–O"}, {"frequency_cm-1": 465, "symmetry": "Ag", "relative_intensity": null, "raman_active": true, "kinetic_energy": "O 78%, Ti 21%", "motion": "stretches Ti–O"}, {"frequency_cm-1": 472, "symmetry": "Bu (⊥ b)", "relative_intensity": 7, "raman_active": false, "kinetic_energy": "O 94%"}, {"frequency_cm-1": 480, "symmetry": "Bg", "relative_intensity": null, "raman_active": true, "kinetic_energy": "O 97%", "motion": "stretches Ti–O"}, {"frequency_cm-1": 488, "symmetry": "Au (∥ b)", "relative_intensity": 2, "raman_active": false, "kinetic_energy": "O 94%"}, {"frequency_cm-1": 493, "symmetry": "Bg", "relative_intensity": null, "raman_active": true, "kinetic_energy": "O 89%"}, {"frequency_cm-1": 494, "symmetry": "Bu (⊥ b)", "relative_intensity": 60, "raman_active": false, "kinetic_energy": "O 96%", "motion": "stretches Ti–O"}, {"frequency_cm-1": 497, "symmetry": "Ag", "relative_intensity": null, "raman_active": true, "kinetic_energy": "O 91%"}, {"frequency_cm-1": 505, "symmetry": "Ag", "relative_intensity": null, "raman_active": true, "kinetic_energy": "O 74%, Ti 26%"}, {"frequency_cm-1": 514, "symmetry": "Ag", "relative_intensity": null, "raman_active": true, "kinetic_energy": "O 70%, Ti 29%"}, {"frequency_cm-1": 536, "symmetry": "Au (∥ b)", "relative_intensity": 0, "raman_active": false, "kinetic_energy": "O 85%"}, {"frequency_cm-1": 537, "symmetry": "Bg", "relative_intensity": null, "raman_active": true, "kinetic_energy": "O 88%"}, {"frequency_cm-1": 575, "symmetry": "Bu (⊥ b)", "relative_intensity": 11, "raman_active": false, "kinetic_energy": "O 89%"}, {"frequency_cm-1": 596, "symmetry": "Au (∥ b)", "relative_intensity": 0, "raman_active": false, "kinetic_energy": "O 99%", "motion": "stretches Ti–O"}, {"frequency_cm-1": 598, "symmetry": "Bu (⊥ b)", "relative_intensity": 1, "raman_active": false, "kinetic_energy": "O 98%", "motion": "stretches Ti–O"}, {"frequency_cm-1": 600, "symmetry": "Bg", "relative_intensity": null, "raman_active": true, "kinetic_energy": "O 99%", "motion": "stretches Ti–O"}, {"frequency_cm-1": 601, "symmetry": "Ag", "relative_intensity": null, "raman_active": true, "kinetic_energy": "O 99%", "motion": "stretches Ti–O"}, {"frequency_cm-1": 606, "symmetry": "Ag", "relative_intensity": null, "raman_active": true, "kinetic_energy": "O 96%", "motion": "stretches Ti–O"}, {"frequency_cm-1": 608, "symmetry": "Bg", "relative_intensity": null, "raman_active": true, "kinetic_energy": "O 95%", "motion": "stretches Ti–O"}, {"frequency_cm-1": 661, "symmetry": "Au (∥ b)", "relative_intensity": 0, "raman_active": false, "kinetic_energy": "O 73%, Ti 27%", "motion": "stretches Ti–O"}, {"frequency_cm-1": 692, "symmetry": "Bu (⊥ b)", "relative_intensity": 24, "raman_active": false, "kinetic_energy": "O 91%", "motion": "stretches Ti–O"}, {"frequency_cm-1": 765, "symmetry": "Bg", "relative_intensity": null, "raman_active": true, "kinetic_energy": "O 85%", "motion": "stretches Ti–O"}, {"frequency_cm-1": 787, "symmetry": "Ag", "relative_intensity": null, "raman_active": true, "kinetic_energy": "O 91%", "motion": "stretches Ti–O"}, {"frequency_cm-1": 851, "symmetry": "Bg", "relative_intensity": null, "raman_active": true, "kinetic_energy": "O 93%", "motion": "stretches Ti–O"}, {"frequency_cm-1": 876, "symmetry": "Au (∥ b)", "relative_intensity": 0, "raman_active": false, "kinetic_energy": "O 86%", "motion": "stretches Ti–O"}, {"frequency_cm-1": 891, "symmetry": "Bu (⊥ b)", "relative_intensity": 39, "raman_active": false, "kinetic_energy": "O 92%", "motion": "stretches Ti–O"}]}, "ground_state": {"method": "r²SCAN", "program": "dft", "energy_above_hull_meV_per_atom": 0, "magnetic_order": "none"}, "notes_on_the_results": {"notes": ["The second strongest line, at 268 cm⁻¹, is 95% as strong as the strongest, so a small error could make them change places.", "The Born charges, as means over directions and each element's atoms, are 4.26 for Bi, 6.20 for Ti and −3.03 for O. A line's dipole needn't follow from the mean Born charges, since their principal values run from 3.31 to 5.09 for Bi and from −6.65 to −1.18 for O.", "The remaining notes are on the crystal's structure and ground state.", "Without spin–orbit coupling, a wide gap in r²SCAN of an oxide of Bi is typically within about 10% of the measured edge of absorption."]}, "run_times": {"this_property": ["r²SCAN DFPT Γ-point phonons, permittivity and Born charges with their ground state (34 atoms, 48 k-points, further k-points of its own for the field's response): 2.9 min on 16 vCPUs (AMD EPYC).", "r²SCAN DFPT Γ-point phonons with their ground state (34 atoms, 150 k-points): 6.1 min on 16 vCPUs (AMD EPYC).", "Together these used 2.4 vCPU-hours."]}}